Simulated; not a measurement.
{"formula": "CuBSeS", "space_group": "I2_12_12_1", "property": "piezoelectric response", "method": {"name": "r²SCAN, from the Berry phases and stresses of strained cells, the Born charges and the vibrations at Γ, at 0 K", "program": "dft", "known_error": "In our tests of r²SCAN on three crystals like wurtzite, d₃₃ was 2 to 20% from the measured one, and a soft crystal's coefficients, or those whose electrons' and atoms' parts largely cancel, can be much further off."}, "notes": ["The coefficients are the independent ones of one domain, in Voigt's notation, with x along a and y in the plane of a and b. e is for a held strain, and d for a free crystal.", "The remaining notes are on the crystal's structure and ground state.", "r²SCAN puts Cu's and Ag's filled d levels too high, so such a compound's gap is typically 0.6 to 1.1 eV too narrow, and can close."], "caution": "Some of these results are doubtful; see the notes after them.", "values": {"largest_longitudinal_e_C_per_m2": 0.09, "largest_longitudinal_d_pC_per_N": 0.5, "largest_shear_d_pC_per_N": 2.3, "size_of_hydrostatic_d_pC_per_N": 0.0, "largest_longitudinal_g_mV_m_per_N": 6.5, "largest_thickness_coupling_k2_percent": 0.0, "largest_shear_thickness_coupling_k2_percent": 0.2, "largest_clamped_film_e31f_C_per_m2": 0.19, "largest_harvesting_figure_GPa": 0.4, "e_C_per_m2": {"e14": 0.03, "e25": 0.01, "e36": 0.19}, "d_pC_per_N": {"d14": 0.4, "d25": 0.2, "d36": 2.3}, "elastic_constants_GPa": {"C11": 159, "C12": 78.1, "C13": 81.2, "C22": 171, "C23": 87.2, "C33": 157, "C44": 79.1, "C55": 71.8, "C66": 82.3}}, "structure": {"cell": {"a": 5.032, "b": 5.237, "c": 9.355}, "sites": [["Cu", "4c", 0, 0.25, 0.1079], ["B", "4c", 0, 0.25, 0.6181], ["Se", "4a", 0.2905, 0, 0.25], ["S", "4b", 0.25, 0.5593, 0]], "relaxed_in": "r²SCAN", "starting_structure": "a calculated one from the Open Quantum Materials Database"}, "ground_state": {"method": "r²SCAN", "program": "dft", "energy_above_hull_meV_per_atom": 37, "magnetic_order": "none"}, "notes_on_the_results": {"notes": ["The longitudinal e is largest in size along (x, y, z) = (0.58, 0.58, 0.58), at +0.09 C/m². Of that, +0.58 comes from the electrons with the atoms held, and −0.49 from the atoms' shifts.", "A plate's most nearly longitudinal thickness vibration has a coupling k² of under 0.1%, however the plate is cut. A shear thickness vibration's k² is up to 0.2%, with the normal along (x, y, z) = (0.71, 0.00, 0.71). Its motion is along (x, y, z) = (0.00, 1.00, 0.00), with an e of 0.11 C/m² in size and a stiffness at zero field of 80.7 GPa. The static permittivity along that normal is 9.5.", "In a film that its substrate holds in the plane, the transverse coefficient e₃₁,f, which is the charge on its faces for a stretch in the plane, is up to 0.19 C/m² in size, with the film's normal along c. With that normal, e₃₁,f is −0.19 C/m² for a stretch along (x, y, z) = (0.71, −0.71, 0.00), against +0.19 for one across that. Of the −0.19, −0.56 comes from the electrons with the atoms held, and +0.37 from the atoms' shifts, to which the vibration at 528 cm⁻¹ (72% B and 26% S, by kinetic energy) gives +0.32. The harvesting figure e₃₁,f²/ε is up to 0.4 GPa, with the normal along c, where the film's relative permittivity is 9.7.", "In size, the largest longitudinal d is 0.5 pC/N, along (x, y, z) = (0.58, 0.58, 0.58). The largest voltage coefficient g of a plate with electrodes on its faces, which is d over the free crystal's permittivity, both along its normal, is 6.5 mV m/N, along (x, y, z) = (0.58, 0.58, 0.57). The largest shear coefficient of any cut is 2.3 pC/N in size, with the field along c, and the shear in the plane normal to the field. The crystal isn't polar, so an equal pressure on all sides gives no polarisation.", "The electrons' and the atoms' parts largely cancel, so e and the figures that follow from it are rough."]}, "run_times": {"this_property": ["r²SCAN DFPT Γ-point phonons, permittivity and Born charges with their ground state (8 atoms, 128 k-points, further k-points of its own for the field's response): 30 s on 16 vCPUs (AMD EPYC).", "r²SCAN single point with Berry-phase polarisation, 7 runs (8 atoms, 7×7×7 k-mesh): 40 to 55 s each on 4 vCPUs (AMD EPYC), summing to 5.9 min.", "Together these used 32 vCPU-minutes."]}}